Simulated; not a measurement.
{"formula": "Tl2CaInCl5", "space_group": "Cmc2_1", "property": "Bader charges", "method": {"name": "r²SCAN+rVV10, with Bader's analysis of the density", "program": "our DFT code", "known_error": "In our tests on over 100 crystals, our DFT code's and VASP's mean charges of an element differed by 0.01 e in the median, and by about 0.3 e at most, in perchlorates, where our DFT code's match a calculation with all the electrons."}, "notes": ["Sites are numbered by element in the order of the structure's list, and are given only where an element's atoms differ by 0.05 e or more.", "A Bader charge is not an oxidation state: in a salt it's usually smaller, and in an alloy it also counts how the atoms share the space.", "Our own script averages the atoms' charges, and gives any maximum of the density on a bond between two like atoms of a non-metal or metalloid to those atoms.", "The values leave out spin–orbit coupling.", "The remaining notes are on the crystal's structure and ground state.", "Without spin–orbit coupling, the gap in r²SCAN+rVV10 of a halide of Tl or Pb is typically about 10% too narrow."], "structure": {"cell": {"a": 4.057, "b": 17.555, "c": 16.504}, "sites": [["Tl", "4a", 0, 0.0323, 0], ["Tl", "4a", 0, 0.1749, 0.4119], ["Ca", "4a", 0, 0.2765, 0.6323], ["In", "4a", 0, 0.4323, 0.2327], ["Cl", "4a", 0, 0.1195, 0.6089], ["Cl", "4a", 0, 0.2128, 0.02], ["Cl", "4a", 0, 0.2427, 0.2391], ["Cl", "4a", 0, 0.4315, 0.6397], ["Cl", "4a", 0, 0.4463, 0.8844]], "relaxed_in": "r²SCAN+rVV10", "starting_structure": "a calculated one from the Alexandria database"}, "values": {"mean_charges_e": {"Tl": 0.73, "Ca": 1.6, "In": 0.77, "Cl": -0.76}, "charges_of_unlike_sites_e": {"Cl1": -0.76, "Cl2": -0.79, "Cl3": -0.8, "Cl4": -0.75, "Cl5": -0.72}, "mean_basin_volumes_Å3": {"Tl": 32.1, "Ca": 13.2, "In": 34.9, "Cl": 33.6}}, "ground_state": {"method": "r²SCAN+rVV10", "program": "our DFT code", "energy_above_hull_meV_per_atom": 84, "magnetic_order": "none"}, "notes_on_the_results": {"notes": ["The basins leave out 5% of the cell, where the density is under 0.001 electrons per bohr³."]}, "run_times": {"this_property": ["Our DFT code, r²SCAN+rVV10 single point with Bader charges (18 atoms, 80 k-points): 29 s on 16 vCPUs (Intel Xeon)."]}}